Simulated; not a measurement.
{"material": "amorphous Si₇₂Ca₂₂P₆ oxide", "family": "silicate glasses and oxynitrides", "design": {"base": "Si", "second": "P", "second_percent": 6, "third": "Ca", "third_percent": 22, "fourth": null, "fourth_percent": 0, "nitrogen": 0}, "nominal_atomic_percent": {"Ca": 7.83, "O": 64.41, "P": 2.14, "Si": 25.62}, "method": "One cell of this glass, which learned potentials quenched from the melt and DFT then relaxed. One cell's values scatter about the glass's. Springs kept the hot anions from pairing. So fast a quench leaves more disorder than a real glass has, and the composition may really crystallise or unmix. VASP then calculated the cells in r²SCAN+rVV10 at one k-point, without spin. A cell counts as relaxed if no force is over 0.15 eV/Å. A learned potential proposes how the ions follow a strain or a field, and directions in which it slides are pinned. That can leave one cell's modulus a fifth too high. The moduli are Voigt's averages, an upper bound. Neighbours are counted within 1.32 times the cation's usual distance to its three nearest anions, and their means are over the cations. The mean bond length averages each kind of bond's median. The formation energy is from the elements' crystals and molecules, whose runs had their own cutoff and k-meshes, with no correction. The electrons' responses are plain r²SCAN's. The spectrum is of independent electrons on a finer mesh, with the empty bands raised by HSE06's shift. Tauc's line is fitted where α is 30,000 to 200,000 per cm, and no gap is given where it ends well below the cells' lowest transitions. The index is at 633 nm, from ε∞ in a finite field, with that spectrum's dispersion.", "check_against_measurements": {"summary": "Against measurements on dense films and bulk glasses of oxides and oxynitrides, this method's mean error, and its root-mean-square error in a change, were: density 1% low and 5% (45 cases); Young's modulus 18% low and 21% (29 cases); index 1% high and 3% (34 cases); dielectric constant κ 3% low and 37% (76 cases); Tauc gap 13% low and 23% (31 cases, and 1 with no value). Over amorphous materials of all sorts, they were 1% high and 2% for 50 bond lengths, and 1% high and 13% for 53 coordination numbers. No formation energy or thermal conductivity was compared.", "properties": {"density": {"bar": "met", "least_change_taken_as_resolved": "12%"}, "Young's modulus": {"bar": "missed, with an error in a change of 21% (23% among films), against a bar of 11% and 64% for predicting no change", "least_change_taken_as_resolved": "26%"}, "refractive index": {"bar": "missed, with an error in a change of 4.1% among films, against a bar of 3.5% and 19% for predicting no change", "least_change_taken_as_resolved": "7%"}, "dielectric constant κ": {"bar": "missed, with an error in a change of 37% (45% among films), against a bar of 15% and 90% for predicting no change", "least_change_taken_as_resolved": "57%"}, "Tauc gap": {"bar": "missed, with an error in a change of 23%, against a bar of 9% and 39% for predicting no change", "least_change_taken_as_resolved": "26%"}, "mean bond length": {"bar": "missed, with an error in a change of 2.7% among films, against a bar of 2% and 22% for predicting no change", "least_change_taken_as_resolved": "4%"}, "mean coordination number": {"bar": "missed, with an error in a change of 13% (15% among films), against a bar of 10% and 69% for predicting no change", "least_change_taken_as_resolved": "17%"}}}, "atoms_in_the_cell": {"Ca": 8, "O": 65, "P": 2, "Si": 26}, "density_g_per_cm3": 2.532, "youngs_modulus_gpa": 59.516, "mean_coordination": 4.389, "mean_bond_length_angstrom": 1.836, "formation_energy_ev_per_atom": -3.034, "static_dielectric_constant": 5.936, "refractive_index": 1.547, "tauc_gap_ev": 6.811, "bulk_modulus_gpa": 40.476, "shear_modulus_gpa": 23.713, "electronic_dielectric_constant": 2.363, "hse06_gap_between_levels_at_gamma_ev": 5.683, "failures": [], "structure_from_the_learned_potential": {"cubic_cell_side_angstrom": 11.234, "positions_angstrom": {"Ca": [[0.231, 4.914, 8.126], [6.395, 3.473, 10.955], [7.83, 3.634, 6.236], [3.159, 1.157, 5.293], [3.478, 4.452, 6.198], [10.193, 1.043, 4.323], [7.957, 0.287, 10.7], [4.094, 5.739, 9.698]], "O": [[2.992, 10.088, 4.042], [1.502, 11.094, 2.123], [3.064, 9.201, 1.488], [0.573, 6.307, 4.036], [4.01, 11.092, 9.11], [5.03, 4.93, 3.175], [9.033, 10.409, 5.994], [9.996, 1.676, 2.305], [2.453, 9.002, 8.95], [6.36, 5.087, 9.309], [7.433, 4.532, 3.99], [8.701, 9.064, 2.472], [9.699, 10.109, 0.091], [10.616, 8.314, 5.247], [0.986, 2.822, 9.162], [7.465, 7.247, 0.96], [5.56, 3.646, 5.512], [9.829, 4.645, 4.672], [8.228, 10.213, 8.54], [9.496, 8.097, 9.782], [1.544, 0.217, 8.183], [2.092, 8.036, 5.422], [2.07, 2.304, 1.8], [2.717, 4.534, 8.46], [0.5, 8.842, 10.664], [10.718, 3.12, 0.137], [6.037, 2.465, 3.141], [0.968, 8.717, 3.148], [7.261, 9.145, 10.351], [5.83, 1.255, 10.491], [5.002, 6.232, 7.609], [7.432, 5.609, 7.034], [8.139, 1.295, 7.609], [9.546, 3.519, 7.834], [10.037, 1.397, 9.507], [7.935, 1.628, 4.865], [0.876, 6.817, 8.921], [3.057, 3.04, 4.21], [11.129, 9.832, 7.289], [7.421, 0.213, 2.714], [3.472, 0.553, 0.393], [4.771, 8.894, 5.393], [8.212, 2.375, 0.383], [3.552, 2.379, 9.778], [3.154, 10.211, 6.711], [8.971, 8.169, 7.39], [0.985, 4.698, 6.047], [0.628, 3.687, 3.556], [2.597, 7.293, 10.894], [10.117, 7.684, 0.88], [6.939, 7.447, 8.676], [3.926, 6.878, 1.981], [6.927, 9.345, 4.215], [6.279, 9.478, 1.542], [10.627, 1.271, 6.964], [1.002, 0.231, 5.41], [5.522, 0.275, 4.552], [9.201, 4.204, 2.002], [2.601, 4.748, 2.204], [2.935, 2.345, 7.15], [4.699, 4.776, 0.503], [8.963, 6.523, 3.035], [5.003, 7.966, 11.128], [6.498, 10.492, 6.661], [0.96, 0.94, 11.026]], "P": [[6.452, 6.041, 8.076], [10.222, 8.773, 10.97]], "Si": [[7.967, 10.966, 7.131], [6.506, 8.417, 0.313], [9.516, 2.758, 1.255], [2.018, 0.926, 1.008], [0.506, 0.075, 6.921], [8.8, 7.571, 1.851], [2.578, 2.935, 8.592], [0.083, 2.077, 10.309], [0.728, 7.828, 4.489], [6.776, 1.209, 3.855], [4.1, 5.258, 1.896], [7.32, 9.841, 2.731], [4.281, 0.994, 10.266], [9.93, 9.078, 6.499], [3.628, 7.882, 0.783], [3.19, 9.216, 5.423], [2.796, 10.425, 8.306], [8.86, 4.942, 3.374], [5.916, 3.879, 3.984], [8.152, 8.555, 8.879], [2.128, 3.409, 2.971], [5.901, 10.039, 5.232], [1.543, 7.927, 9.762], [9.614, 1.963, 8.029], [0.247, 4.826, 4.657], [2.127, 9.741, 2.689]]}}, "structure_relaxed_by_dft": {"cubic_cell_side_angstrom": 11.219, "positions_angstrom": {"Ca": [[0.236, 4.902, 8.136], [6.4, 3.47, 10.953], [7.818, 3.629, 6.236], [3.163, 1.153, 5.288], [3.474, 4.452, 6.206], [10.171, 1.03, 4.305], [7.944, 0.285, 10.689], [4.087, 5.728, 9.684]], "O": [[2.996, 10.069, 4.036], [1.501, 11.091, 2.135], [3.054, 9.202, 1.469], [0.576, 6.283, 4.041], [4.015, 11.089, 9.098], [5.012, 4.941, 3.194], [9.01, 10.404, 5.971], [10.003, 1.659, 2.294], [2.47, 8.988, 8.936], [6.355, 5.059, 9.284], [7.418, 4.524, 3.987], [8.699, 9.055, 2.464], [9.687, 10.105, 0.098], [10.587, 8.299, 5.225], [0.983, 2.802, 9.142], [7.461, 7.237, 0.949], [5.548, 3.634, 5.522], [9.814, 4.626, 4.673], [8.218, 10.211, 8.523], [9.486, 8.103, 9.764], [1.538, 0.211, 8.177], [2.075, 8.027, 5.426], [2.07, 2.317, 1.774], [2.7, 4.53, 8.455], [0.501, 8.847, 10.636], [10.714, 3.118, 0.137], [6.016, 2.469, 3.134], [0.974, 8.692, 3.135], [7.244, 9.143, 10.327], [5.833, 1.265, 10.489], [4.996, 6.221, 7.608], [7.417, 5.606, 7.016], [8.121, 1.309, 7.592], [9.534, 3.523, 7.837], [10.016, 1.387, 9.496], [7.912, 1.631, 4.864], [0.868, 6.819, 8.891], [3.069, 3.027, 4.193], [11.107, 9.814, 7.27], [7.412, 0.218, 2.712], [3.473, 0.549, 0.399], [4.759, 8.858, 5.387], [8.211, 2.365, 0.378], [3.551, 2.385, 9.774], [3.164, 10.209, 6.7], [8.938, 8.162, 7.37], [0.982, 4.667, 6.054], [0.63, 3.668, 3.556], [2.586, 7.279, 10.874], [10.116, 7.678, 0.868], [6.935, 7.416, 8.685], [3.916, 6.885, 1.989], [6.919, 9.323, 4.206], [6.272, 9.466, 1.539], [10.611, 1.27, 6.955], [1.004, 0.228, 5.397], [5.504, 0.265, 4.537], [9.188, 4.184, 2.007], [2.593, 4.752, 2.206], [2.939, 2.339, 7.143], [4.701, 4.787, 0.511], [8.959, 6.51, 3.026], [4.993, 7.951, 11.107], [6.477, 10.478, 6.651], [0.96, 0.923, 11.005]], "P": [[6.448, 6.027, 8.066], [10.212, 8.775, 10.951]], "Si": [[7.946, 10.963, 7.114], [6.496, 8.409, 0.307], [9.513, 2.746, 1.254], [2.015, 0.925, 1.008], [0.506, 0.072, 6.908], [8.8, 7.561, 1.842], [2.574, 2.927, 8.585], [0.082, 2.063, 10.295], [0.721, 7.811, 4.479], [6.754, 1.208, 3.849], [4.093, 5.265, 1.906], [7.317, 9.83, 2.727], [4.284, 0.998, 10.261], [9.902, 9.067, 6.477], [3.617, 7.876, 0.777], [3.183, 9.201, 5.421], [2.803, 10.417, 8.297], [8.848, 4.932, 3.374], [5.898, 3.878, 3.99], [8.135, 8.548, 8.865], [2.128, 3.401, 2.961], [5.887, 10.01, 5.221], [1.542, 7.925, 9.74], [9.599, 1.961, 8.018], [0.247, 4.802, 4.66], [2.126, 9.732, 2.683]]}}, "run_times": ["melt and quench on the learned potential PET-MAD-S 1.6 (with VASP's single points, to correct its pressure), 6 runs (101 atoms): 6,696 to 8,250 s each on 4 vCPUs (AMD EPYC).", "r²SCAN+rVV10 relaxation in VASP, 6 runs (101 atoms): 249 to 1,569 s each on 16 vCPUs (AMD EPYC, Intel Xeon).", "r²SCAN response to a field in VASP, 4 runs (101 atoms): 1,178 to 2,177 s each on 16 vCPUs (AMD EPYC, Intel Xeon).", "r²SCAN+rVV10 force constants in VASP, 4 runs (101 atoms): 487 to 1,097 s each on 16 vCPUs (AMD EPYC, Intel Xeon).", "r²SCAN+rVV10 elastic constants in VASP, 6 runs (101 atoms): 759 to 1,266 s each on 16 vCPUs (AMD EPYC, Intel Xeon).", "HSE06 levels in VASP, 4 runs (101 atoms): 173 to 324 s each on 16 vCPUs (AMD EPYC, Intel Xeon).", "r²SCAN optical spectrum in VASP, 4 runs (101 atoms): 641 to 864 s each on 16 vCPUs (AMD EPYC, Intel Xeon).", "r²SCAN response to a field in VASP (again, by damped steps, as the Born charges had missed their sum rule) (101 atoms): 3,232 s on 16 vCPUs (AMD EPYC)."]}